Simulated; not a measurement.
{"formula": "Nb2Co3Ir3", "space_group": "P-6m2", "property": "Mössbauer parameters", "of": {"nucleus": "193Ir"}, "method": {"name": "r²SCAN", "program": "dft", "known_error": "These runs use the DFT code's usual PAW data, as the ground state did."}, "notes": ["The hyperfine field rests on the calculated magnetic order, leaves out its orbital and dipolar parts, which can be as large, and isn't given as a value. It has hardly been tested at this nucleus, and may be several times off.", "Spin–orbit coupling is left out, which can move the gradients at and beside Ir. In our tests it moved some heavy elements' by next to nothing, and Bi's in Bi₂Se₃ by over half.", "The gradients are those of the magnetic state, whose order, uneven filling of the orbitals or slight distortion can give a site a gradient or an asymmetry that the structure's symmetry forbids.", "A range runs over a site's atoms, which the magnetic state makes differ.", "The remaining notes are on the crystal's structure and ground state.", "r²SCAN puts the magnetic metals Cr, Fe and Co too low in energy beside many of their compounds, so one that has been made can seem unstable, most of all where that element is among its competing phases.", "r²SCAN can give a metal moments that are too large, or that the real one lacks, and can choose the wrong order."], "caution": "The crystal's structure or ground state is in some doubt; see the notes after the results.", "values": {"sites": {"Ir": {"isomer_shift_mm_per_s": 1.22, "quadrupole_splitting_mm_per_s": {"from": 1.08, "to": 1.5}, "Vzz_1e21_V_per_m2": {"from": 6.62, "to": 9.71}, "asymmetry": {"from": 0.02, "to": 0.61}, "Vzz_axis": "at right angles to c (towards a neighbouring Nb)", "contact_hyperfine_field_T": null}}}, "structure": {"cell": {"a": 5.448, "c": 4.303}, "sites": [["Nb", "1a", 0, 0, 0], ["Nb", "1d", "1/3", "2/3", 0.5], ["Co", "3j", 0.4999, 0.5001, 0], ["Ir", "3k", 0.8279, 0.1721, 0.5]], "relaxed_in": "r²SCAN", "starting_structure": "a calculated one from the Open Quantum Materials Database"}, "ground_state": {"method": "r²SCAN", "program": "dft", "energy_above_hull_meV_per_atom": 9, "magnetic_order": "antiferromagnetic"}, "notes_on_the_results": {"notes": ["The parameters are for atoms at rest. Velocities are for the γ ray of 73 keV. The splitting has the sign of eQVzz, for the ground level's tabulated quadrupole moment Q of +751 mb (Stone, IAEA, INDC(NDS)-0833, 2021).", "At Ir, a coarser mesh of k-points changes the quadrupole splitting by 0.08 mm/s.", "At Ir the calculation gives a contact hyperfine field of size 0.4 to 9.5 T.", "By Löwdin's projections in the DFT code, Ir's d orbitals hold 7.94 electrons, and dxy + dx²−y² − (dxz + dyz)/2 − dz² is +0.03, with z along the axis of Vzz. These counts move charge from anions to cations, so they compare only between sites with like neighbours, and to about 0.03 electron. A positive imbalance makes Vzz more positive, but uneven p orbitals, which aren't counted, often outweigh it.", "The isomer shift is against Ir metal, from the density at the nucleus by a straight line that is fitted to the measured shifts of 7 sites. So few sites make the known error itself unsure, and five of them are complex ions, which we calculated in salts of our own choice.", "The remaining notes are on the crystal's structure and ground state.", "A non-collinear magnetic order, of which none was calculated, is likely to be lower.", "In its magnetic order, a distortion strains the crystal by up to 0.3% and shifts atoms by up to 0.03 Å, which is averaged out in the structure that is given."]}, "run_times": {"this_property": ["r²SCAN single point with electric field gradients (16 atoms, 880 k-points, spin-polarised): 5.5 min on 16 vCPUs (Intel Xeon).", "r²SCAN single point with electric field gradients on a coarser k-mesh as a check (16 atoms, 392 k-points, spin-polarised): 93 s on 16 vCPUs (Intel Xeon).", "r²SCAN single point (16 atoms, 392 k-points, spin-polarised): 58 s on 16 vCPUs (AMD EPYC).", "Together these used 2.1 vCPU-hours."]}}